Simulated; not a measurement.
{"material": "amorphous SiO₂/largely crystalline HfO₂ with an oxide layer of 75% Li and 25% Ca", "family": "dipole layers between amorphous silica and largely crystalline hafnia", "design": {"dopant": "Li", "codopant": "Ca", "share": 25}, "added_cations_1e14_per_cm2": {"Ca": 1.81, "Li": 5.44}, "method": "Learned potentials made this structure. NEP89 quenched the two films, and PET-MAD relaxed them, and then, with every mass set to 25 u, melted the middle of the stack at 5000 K, held it at 3200 K for 4.5 ps, cooled it to 1400 K in 9 ps and then to 100 K, and relaxed it. r²SCAN at 500 eV (PAW, Γ point, dipole correction) then relaxed it for up to 12 steps, towards 0.12 eV/Å. Atoms tagged 0 stayed where the potentials put them, and those tagged 2 moved as one body. The undoped stacks' and crystalline oxides' values were calculated beforehand in the DFT code, with the same PAW files. A threshold shift is the vacuum step of a blank, which is the same stack with a layer of HfO₂, less this stack's.", "check_against_measurements": "This method missed its check: for six elements, differences between mean shifts were 0.32 V off, where 0.25 was allowed and predicting no change gives 0.44. That supports a large change's direction, and not its size. The other quantities are unchecked. No measured shift was compared for Ca. No measured shift was compared for Li.", "limits": "There is no silicon channel, gate metal or fixed charge, and the layer was put at the interface by hand. The potentials have no explicit long-range electrostatics. PET-MAD's energies favour large dipoles more than r²SCAN's do, so it probably exaggerates differences between layers. The slab's free faces can set its gap. The melt's height is fixed by an assumed volume for each oxide, which the added thickness mostly repeats.", "note": "This is one small glass. Its step scatters from glass to glass by 0.6 to 1.2 V, depending on the layer, so only the mean of many is a prediction. A state's shares are as the DFT code divides it among the atoms, and another division would give other shares.", "zero_of_the_shifts": "The blank only adds HfO₂ to HfO₂, which should shift nothing, yet its vacuum step lies 0.26 ± 0.05 V from that of the stack with no layer, for an unknown cause. So the zero of these shifts is unsure by about that much, and those from the blank were mostly more negative than the measured ones.", "threshold_shift_of_all_cells_V": {"mean": -0.872, "standard_error": 0.086, "cells": 127, "mean_from_the_stack_with_no_layer": -0.613}, "r2SCAN": {"vacuum_step_hafnia_less_silica_eV": -1.115, "slab_gap_eV": 4.43, "highest_filled_state_shares": {"Si": 0.01, "O": 0.94, "Hf": 0.05, "Li": 0.01, "Ca": 0.0}, "lowest_empty_state_shares": {"Si": 0.0, "O": 0.4, "Hf": 0.59, "Li": 0.0, "Ca": 0.0}, "threshold_shift_V": -0.281, "largest_force_left_eV_per_angstrom": 0.208, "dopants": {"Ca": {"effective_coordination_number": 4.55, "oxygen_bond_angstrom": 2.343, "share_of_its_oxygens_on_Si": 0.6, "share_of_its_oxygens_on_Hf": 0.6}, "Li": {"effective_coordination_number": 2.97, "oxygen_bond_angstrom": 1.959, "share_of_its_oxygens_on_Si": 0.67, "share_of_its_oxygens_on_Hf": 0.53}}, "Si_O_Si_bridges": 43, "oxygens_on_one_Si": 11, "O_O_bonds": 0}, "structure_from_the_learned_potentials": {"cell_angstrom": [10.5, 10.5, 28.0], "elements": "Si O O Si O O O O O O O O O O Si O O O O Si O Si O Si O O O Si O O Si O Si Si O O O O O Si O O Si Si Si Si Si O O O O O O Si Si O O O Si Si Si Si O O O O O O Si Si O O O O Hf O O Hf Hf O O Hf O O O O O Hf Hf O O Hf Hf O O Hf O O O O O Hf O O O Hf Hf Hf O O Hf O O O Hf O O O O O O O O Hf O Hf Hf Hf Hf O O O O O O O O Hf Hf Hf Hf O O O Li Ca O Li O Li Li Li O O Ca O Li", "tags": "1001111100110100100000001010110110011001000101000001100100111100111110012212212222211111122211212111212122211212122211221122112121112212122211111111111111111", "positions_angstrom": [[5.838, 5.875, 10.004], [6.033, 1.217, 6.522], [3.886, 8.082, 8.838], [2.824, 9.667, 15.582], [7.422, 2.516, 11.758], [2.121, 4.713, 11.642], [10.298, 0.668, 9.932], [6.874, 4.866, 10.773], [4.447, 2.524, 8.248], [1.002, 2.716, 5.485], [0.423, 8.75, 12.3], [5.497, 9.533, 10.548], [8.086, 0.843, 8.207], [1.46, 7.88, 9.988], [3.244, 1.565, 8.778], [6.092, 9.52, 8.054], [0.444, 2.933, 11.353], [9.304, 9.105, 8.256], [6.905, 5.936, 6.25], [1.547, 9.244, 6.089], [5.449, 5.414, 8.501], [9.769, 4.477, 8.717], [0.288, 3.91, 7.617], [2.596, 6.413, 6.212], [9.787, 3.615, 14.817], [10.462, 9.365, 5.809], [8.015, 9.819, 10.401], [6.982, 0.121, 7.224], [1.768, 10.401, 16.577], [4.025, 0.246, 15.393], [2.14, 1.703, 6.1], [9.254, 4.47, 11.858], [3.35, 5.722, 12.054], [4.805, 9.402, 9.025], [7.857, 9.764, 6.156], [8.76, 3.438, 9.499], [2.676, 7.213, 12.2], [8.753, 5.523, 8.027], [1.642, 5.239, 5.614], [0.713, 9.914, 13.391], [5.622, 3.816, 6.349], [9.032, 7.354, 6.193], [8.516, 5.862, 6.463], [8.904, 5.008, 14.991], [4.952, 2.414, 6.698], [0.929, 1.456, 10.913], [9.152, 8.893, 6.621], [4.192, 6.049, 6.192], [2.104, 0.169, 5.548], [2.278, 7.878, 5.507], [9.487, 4.816, 5.602], [2.433, 1.592, 10.216], [0.218, 6.302, 11.906], [5.515, 5.344, 6.865], [2.284, 7.912, 8.589], [4.469, 5.842, 10.851], [2.138, 6.531, 7.767], [2.01, 1.713, 7.736], [9.024, 10.393, 9.225], [1.213, 7.54, 11.576], [0.47, 4.699, 11.318], [8.067, 3.743, 10.954], [3.814, 0.082, 8.616], [1.738, 9.137, 7.692], [0.284, 5.105, 9.761], [0.98, 0.716, 12.391], [6.612, 7.32, 9.942], [7.592, 5.092, 14.094], [6.904, 8.629, 10.891], [0.465, 4.179, 6.027], [3.65, 2.209, 5.75], [4.077, 5.21, 13.371], [7.281, 10.191, 22.449], [2.033, 3.18, 22.466], [7.562, 8.433, 18.382], [2.033, 10.184, 22.454], [4.476, 6.677, 22.515], [2.359, 8.654, 18.368], [5.905, 3.18, 20.975], [9.72, 3.184, 22.512], [7.28, 3.187, 22.442], [0.66, 10.185, 20.982], [9.722, 6.687, 22.506], [0.884, 8.212, 16.989], [8.778, 10.145, 18.571], [10.021, 10.097, 14.487], [3.507, 10.309, 18.452], [5.014, 3.386, 17.079], [7.568, 4.885, 18.415], [2.033, 6.687, 22.465], [4.476, 3.175, 22.51], [0.662, 3.186, 20.991], [2.217, 4.962, 18.375], [8.779, 3.181, 18.467], [10.045, 4.934, 20.697], [5.649, 10.24, 16.499], [2.069, 8.432, 20.502], [0.858, 10.238, 18.836], [6.272, 1.656, 16.935], [3.536, 8.404, 16.392], [7.317, 8.434, 20.497], [10.138, 6.658, 17.126], [10.044, 8.436, 20.691], [0.88, 6.534, 18.885], [2.072, 4.937, 20.509], [8.575, 8.435, 22.079], [3.325, 1.427, 22.088], [7.705, 1.438, 18.401], [3.415, 6.896, 18.622], [7.319, 4.942, 20.493], [2.249, 1.41, 18.3], [4.476, 10.177, 22.513], [8.68, 6.646, 18.562], [9.722, 10.185, 22.505], [8.572, 1.435, 22.076], [7.316, 1.435, 20.491], [0.873, 5.013, 16.861], [6.138, 6.72, 18.879], [10.044, 1.438, 20.692], [4.789, 1.428, 20.691], [6.29, 10.146, 18.623], [6.148, 5.08, 16.938], [4.794, 4.931, 20.7], [3.324, 8.427, 22.088], [6.255, 3.259, 18.875], [4.865, 6.736, 17.277], [8.572, 4.934, 22.08], [10.202, 9.983, 17.049], [5.906, 10.181, 20.98], [0.934, 3.201, 18.84], [1.554, 2.316, 16.543], [8.899, 8.438, 16.734], [2.069, 1.44, 20.503], [4.792, 8.428, 20.697], [8.766, 4.877, 16.665], [7.282, 6.686, 22.459], [4.518, 3.094, 15.199], [0.663, 6.685, 20.988], [5.911, 6.681, 20.985], [3.328, 4.928, 22.093], [10.31, 3.194, 16.925], [7.031, 10.239, 15.178], [6.214, 8.226, 16.776], [3.509, 3.016, 18.355], [3.362, 4.671, 14.99], [5.852, 3.875, 13.494], [9.289, 1.335, 16.74], [8.674, 6.252, 12.4], [3.639, 5.123, 16.83], [6.901, 0.896, 11.053], [9.795, 2.962, 13.043], [8.508, 0.841, 15.048], [2.097, 9.482, 14.15], [9.656, 6.462, 14.985], [8.137, 8.402, 14.514], [7.352, 8.173, 12.338], [3.045, 1.922, 15.264]]}, "structure_after_r2SCAN": {"cell_angstrom": [10.5, 10.5, 28.0], "elements": "Si O O Si O O O O O O O O O O Si O O O O Si O Si O Si O O O Si O O Si O Si Si O O O O O Si O O Si Si Si Si Si O O O O O O Si Si O O O Si Si Si Si O O O O O O Si Si O O O O Hf O O Hf Hf O O Hf O O O O O Hf Hf O O Hf Hf O O Hf O O O O O Hf O O O Hf Hf Hf O O Hf O O O Hf O O O O O O O O Hf O Hf Hf Hf Hf O O O O O O O O Hf Hf Hf Hf O O O Li Ca O Li O Li Li Li O O Ca O Li", "tags": "1001111100110100100000001010110110011001000101000001100100111100111110012212212222211111122211212111212122211212122211221122112121112212122211111111111111111", "positions_angstrom": [[5.869, 5.869, 9.99], [6.033, 1.217, 6.522], [3.886, 8.082, 8.838], [3.23, 9.994, 15.158], [7.748, 2.602, 12.001], [2.132, 4.86, 11.608], [10.287, 0.746, 9.887], [6.78, 4.738, 10.806], [4.447, 2.524, 8.248], [1.002, 2.716, 5.485], [0.476, 8.918, 12.248], [5.471, 9.419, 10.531], [8.086, 0.843, 8.207], [1.432, 7.957, 9.953], [3.244, 1.565, 8.778], [6.092, 9.52, 8.054], [0.443, 3.085, 11.22], [9.304, 9.105, 8.256], [6.905, 5.936, 6.25], [1.547, 9.244, 6.089], [5.449, 5.414, 8.501], [9.769, 4.477, 8.717], [0.288, 3.91, 7.617], [2.596, 6.413, 6.212], [10.13, 4.058, 14.434], [10.462, 9.365, 5.809], [8.056, 9.793, 10.39], [6.982, 0.121, 7.224], [2.234, 10.855, 16.115], [4.462, 0.509, 14.85], [2.14, 1.703, 6.1], [9.27, 4.668, 11.707], [3.363, 5.877, 11.997], [4.805, 9.402, 9.025], [7.857, 9.764, 6.156], [8.757, 3.438, 9.491], [2.695, 7.364, 12.133], [8.753, 5.523, 8.027], [1.642, 5.239, 5.614], [0.941, 10.113, 13.231], [5.622, 3.816, 6.349], [9.032, 7.354, 6.193], [8.516, 5.862, 6.463], [9.305, 5.469, 14.636], [4.952, 2.414, 6.698], [0.917, 1.602, 10.798], [9.152, 8.893, 6.621], [4.192, 6.049, 6.192], [2.104, 0.169, 5.548], [2.278, 7.878, 5.507], [9.487, 4.816, 5.602], [2.447, 1.698, 10.188], [0.224, 6.447, 11.844], [5.515, 5.344, 6.865], [2.284, 7.912, 8.589], [4.492, 5.949, 10.808], [2.138, 6.531, 7.767], [2.01, 1.713, 7.736], [9.014, 10.414, 9.218], [1.223, 7.671, 11.54], [0.487, 4.858, 11.244], [8.124, 3.762, 10.96], [3.814, 0.082, 8.616], [1.738, 9.137, 7.692], [0.295, 5.212, 9.68], [1.055, 0.912, 12.267], [6.756, 7.244, 9.965], [7.919, 5.641, 13.861], [6.919, 8.651, 10.835], [0.465, 4.179, 6.027], [3.65, 2.209, 5.75], [4.13, 5.449, 13.314], [7.703, 10.655, 22.01], [2.455, 3.644, 22.027], [7.967, 8.892, 17.952], [2.455, 10.649, 22.015], [4.898, 7.141, 22.076], [2.804, 9.099, 17.959], [6.327, 3.644, 20.536], [10.142, 3.648, 22.073], [7.702, 3.652, 22.003], [1.082, 10.65, 20.543], [10.144, 7.151, 22.067], [1.307, 8.673, 16.605], [9.209, 10.589, 18.168], [10.368, 10.398, 14.406], [3.947, 10.759, 18.005], [5.422, 3.808, 16.717], [7.985, 5.336, 17.987], [2.455, 7.151, 22.026], [4.898, 3.639, 22.071], [1.084, 3.65, 20.552], [2.642, 5.402, 17.962], [9.204, 3.635, 18.074], [10.468, 5.399, 20.258], [6.126, 10.727, 15.935], [2.491, 8.897, 20.063], [1.312, 10.71, 18.403], [6.781, 2.093, 16.444], [3.916, 8.755, 15.996], [7.739, 8.898, 20.058], [10.57, 7.108, 16.747], [10.466, 8.9, 20.252], [1.314, 6.979, 18.459], [2.494, 5.402, 20.07], [8.997, 8.899, 21.64], [3.747, 1.892, 21.648], [8.159, 1.877, 17.972], [3.854, 7.334, 18.205], [7.741, 5.407, 20.054], [2.672, 1.847, 17.869], [4.898, 10.642, 22.074], [9.095, 7.086, 18.17], [10.144, 10.649, 22.066], [8.994, 1.899, 21.637], [7.738, 1.9, 20.052], [1.328, 5.46, 16.421], [6.55, 7.212, 18.414], [10.466, 1.902, 20.253], [5.211, 1.892, 20.252], [6.721, 10.601, 18.109], [6.57, 5.507, 16.495], [5.216, 5.395, 20.261], [3.747, 8.891, 21.649], [6.681, 3.687, 18.437], [5.273, 7.177, 16.827], [8.994, 5.399, 21.64], [10.632, 10.413, 16.624], [6.328, 10.645, 20.541], [1.349, 3.659, 18.406], [1.976, 2.776, 16.11], [9.309, 8.866, 16.374], [2.491, 1.904, 20.064], [5.215, 8.893, 20.258], [9.213, 5.323, 16.304], [7.704, 7.15, 22.019], [4.844, 3.349, 14.917], [1.085, 7.15, 20.549], [6.333, 7.145, 20.546], [3.75, 5.392, 21.654], [10.721, 3.644, 16.53], [7.373, 10.72, 14.436], [6.653, 8.696, 16.233], [3.928, 3.442, 17.988], [3.374, 4.836, 14.859], [6.081, 4.388, 13.322], [9.706, 1.787, 16.349], [8.643, 6.472, 12.148], [4.084, 5.522, 16.476], [7.266, 0.787, 12.481], [9.744, 3.138, 12.835], [8.922, 1.23, 14.719], [2.408, 9.702, 13.805], [10.077, 6.908, 14.651], [8.345, 8.573, 14.298], [7.344, 8.257, 12.308], [3.386, 2.194, 14.83]]}, "run_times": ["melt and quench of 2 cells with the learned potential PET-MAD, 64 runs (157 atoms): 1,968 to 5,883 s each on 4 vCPUs (AMD EPYC, Intel Xeon).", "r²SCAN relaxation, 127 runs (157 atoms): 94 to 970 s each on 16 vCPUs (AMD EPYC, Intel Xeon).", "HSE06 single point, 4 runs (157 atoms): 369 to 795 s each on 16 vCPUs (AMD EPYC, Intel Xeon)."]}